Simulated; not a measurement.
{"formula": "CoRh2Pt", "space_group": "I-4m2", "property": "magnetic ground state among collinear orders", "method": {"name": "r²SCAN", "program": "dft", "known_error": "On metals of V to Ni other than oxides and halides in our tests, it told rightly whether a magnet has a net moment or is an antiferromagnet in 82 of 96, made strong magnets' net moments 14% too large on average, and gave moments to 13 of 22 that have no magnetic order. Its competing phases and elements may have used any of our builds. Put on one zero, their energies agreed within 0.13 meV per atom in nine of ten, but about one magnetic run in fifty ended in another state."}, "notes": ["The moments are spins alone, and a site's is that within a sphere whose radius is about 0.4 of its atom's shortest bond.", "A label such as Rh1 counts that element's sites, in the structure's order.", "The values with spin–orbit coupling rest on a further run, with no atom moved and the spins started along c. All the others leave it out.", "Moments that are too large can reverse the polarisation's sign, as they do in iron.", "r²SCAN puts the magnetic metals Cr, Fe and Co too low in energy beside many of their compounds, so one that has been made can seem unstable, most of all where that element is among its competing phases.", "In our tests r²SCAN made most magnetic metals' net moments too large, a few by over half. A weak moment can be several times too large, and even a large one may not be real."], "caution": "Some of these results are doubtful; see the notes after them.", "values": {"magnetic_order": "ferromagnetic", "kind_of_order_is_decided_in_this_method": true, "net_moment_μB_per_formula_unit": 2.95, "magnetisation_T": 0.63, "site_moments_μB": {"Co": 2.24, "Rh1": 0.19, "Rh2": 0.44, "Pt": 0.23}, "spin_polarisation_at_fermi_level_percent": -7, "with_spin_orbit": {"sizes_of_spin_moments_μB": {"Co": 2.23, "Rh": {"from": 0.19, "to": 0.44}, "Pt": 0.22}, "net_spin_moment_μB_per_formula_unit": 2.93}, "without_it_on_the_same_k_points": {"sizes_of_spin_moments_μB": {"Co": 2.24, "Rh": {"from": 0.18, "to": 0.43}, "Pt": 0.22}, "net_spin_moment_μB_per_formula_unit": 2.93}, "list_of_orders": [{"order": "parallel spins", "energy_meV_per_magnetic_atom": 0}, {"order": "spins opposed in 1/4 of the Co–Co pairs at 3.82 Å, 1/4 at 4.62 Å and half at 7.49 Å", "energy_meV_per_magnetic_atom": 35}, {"order": "spins opposed in half of the Co–Co pairs at 3.82 Å, half at 4.62 Å and all at 7.49 Å", "energy_meV_per_magnetic_atom": 54}, {"order": "spins opposed in half of the Co–Co pairs at 3.82 Å, 3/4 at 4.62 Å and none at 7.49 Å", "energy_meV_per_magnetic_atom": 66}, {"order": "spins opposed in all of the Co–Co pairs at 3.82 Å, half at 4.62 Å and all at 7.49 Å", "energy_meV_per_magnetic_atom": 86}]}, "structure": {"cell": {"a": 3.819, "c": 7.48}, "sites": [["Co", "2a", 0, 0, 0], ["Rh", "2b", 0, 0, 0.5], ["Rh", "2c", 0, 0.5, 0.25], ["Pt", "2d", 0, 0.5, 0.75]], "relaxed_in": "r²SCAN", "starting_structure": "a calculated one from the Alexandria database"}, "ground_state": {"method": "r²SCAN", "program": "dft", "energy_above_hull_meV_per_atom": 29}, "notes_on_the_results": {"notes": ["By their coarse meshes of k-points, the list's energies can be several meV off.", "The polarisation is averaged over about 0.1 eV, and is negative since it favours the minority spin.", "This is the lowest state found from nine collinear starts. The list's distances and energies, per Co, are from rougher runs with fewer k-points, on the structure relaxed from parallel spins. With the two compared states relaxed and with the full k-points, the best other state of short period (spins opposed in half of the pairs at 3.82 Å, half at 4.62 Å and all at 7.49 Å) lies 54 meV per Co higher. An order that turns over less often, as with two layers up and two down, or unevenly, as with one spin in four, lies closer to parallel spins, at +35 meV per Co in the rougher runs, but isn't counted as the best other state. The list leaves out further states, from +103 up."]}}